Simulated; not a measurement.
{"formula": "BaGaAl3", "space_group": "I4mm", "property": "optical response and colour of a metal", "method": {"name": "r²SCAN", "program": "dft", "known_error": "In our tests on 21 metals, its reflectance near 633 nm missed the measured one by 4 percentage points in the median, but by 19 to 28 in copper, TiN and AuAl₂, and in an earlier test by 38 in VN."}, "notes": ["The spectrum is that of independent particles, without local fields or spin–orbit coupling. The free electrons' damping isn't calculated, but taken as 0.1 eV. The transitions between bands are smeared by 0.1 eV, and their lifetimes, which would smooth peaks and dips, are left out.", "A reflectance is a flat surface's at normal incidence, and the colour is that of its mirror reflection in daylight. They and ε are means over polarisations. The film is free-standing and has that mean ε, and the sunlight is AM1.5G. The sphere is far smaller than the wavelength, and a value for a range is a mean over photon energy.", "The lowest plasmon is taken as the first energy at which ε₁ rises through zero with an ε₂ under 2, or under 5 if that zero is sharp. The strongest peak of energy loss can lie far higher. Over 8 eV ε₁ often grazes zero, so the plasmon can be many eV wide, and another zero could have counted. Its energy hasn't been tested against measurement."], "values": {"unscreened_plasma_energy_of_free_electrons_eV": 3.7, "least_unscreened_plasma_energy_over_polarisations_eV": 2.28, "polarisation_of_plasmon_and_onset": "across c", "lowest_plasmon_eV": 12.14, "interband_onset_eV": null, "reflectance_percent": {"450 nm": 63, "550 nm": 61, "633 nm": 58, "650 nm": 57}, "permittivity_at_633_nm": {"ε1": 7.8, "ε2": 32}, "interband_ε2": {"0.5 eV": 28, "0.75 eV": 29, "1 eV": 23, "1.25 eV": 21, "1.5 eV": 23, "2 eV": 32, "3 eV": 18, "5 eV": 4.4}, "colour_CIELAB": {"L*": 82, "a*": -2, "b*": -2, "C*": 2}, "sunlight_absorbed_by_an_opaque_piece_percent": 41, "daylight_through_a_10_nm_film_percent": 13, "width_of_hyperbolic_range_eV": 0.07, "absorption_of_a_small_sphere_in_water_um2_per_um3": {"400 to 700 nm": 10, "700 to 1350 nm": 4.7}, "mean_interband_ε2_from_800_to_2500_nm": 24}, "structure": {"cell": {"a": 4.532, "c": 11.189}, "sites": [["Ba", "2a", 0, 0, 0], ["Ga", "2a", 0, 0, 0.3826], ["Al", "2a", 0, 0, 0.6202], ["Al", "4b", 0, 0.5, 0.2528]], "relaxed_in": "r²SCAN", "starting_structure": "a calculated one from the Alexandria database"}, "ground_state": {"method": "r²SCAN", "program": "dft", "energy_above_hull_meV_per_atom": 0, "magnetic_order": "none"}, "notes_on_the_results": {"notes": ["The free electrons' plasma energy is 3.70 eV (4.2 across c and 2.3 along c). The plasmon is given for light polarised across c, where the crystal conducts best. That polarisation's ε₁ first rises through zero at 1.21 eV, but with an ε₂ of 21 that is too damped to count as a plasmon. The lowest zero that is sharp, or has little loss, is the plasmon at 12.14 eV.", "Up to 8 eV, the mean ε₂ of the transitions between bands has a local peak of 32 at 2.0 eV. For light polarised across c, the ε₂ of the transitions between bands is already over 1 at 0.3 eV, the lowest energy that is looked at, so no onset is given. A clear window, in which it stays under 1 just above the plasmon, is looked for only where the plasmon lies under 5 eV.", "The absorption of a small sphere of it in water has no strong, clear peak between 0.5 and 5 eV, but rises to 94 μm² per μm³ by 5 eV. The sphere's plasmon needs ε₁ near −3.5 and a small ε₂.", "From 0.55 eV to 0.62 eV the crystal is hyperbolic: ε₁ is negative for one polarisation and positive for another, and in both larger in size than ε₂. The loss matters least at 0.57 eV, where ε is −50 + 39i across c and 23 + 22i along c. Its lower end is set by the positive ε₁, and just beyond it ε is 21 + 21i along c. Its upper end is set by the negative ε₁, and just beyond it ε is −35 + 36i across c."]}, "run_times": {"this_property": ["r²SCAN single point with independent-particle optics (5 atoms, 512 k-points, 38 empty bands): 2.0 min on 4 vCPUs (AMD EPYC)."]}}